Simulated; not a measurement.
{"material": "amorphous Si₄₀Al₃₁Hf₂₉ oxynitride with 26% N", "nominal_atomic_percent": {"Al": 11.77, "Hf": 11.02, "N": 16.12, "O": 45.89, "Si": 15.19}, "how_its_cells_were_made": "The learned potential PET-MAD-S 1.6 cooled 6 melts of about 100 atoms (starting temperature 3600 to 4400 K) at 80 to 98 K/ps, with its pressure corrected to DFT's, to 45% of their starting temperature, and then to 300 K in a few ps. VASP, in r²SCAN+rVV10 without spin, then relaxed each glass's atoms and volume at 0 K. Springs kept the hot anions from pairing. So fast a quench leaves more disorder than a real glass has, and the composition may really crystallise or unmix.", "cells": 6, "density": {"method": "The volume that VASP's r²SCAN+rVV10 gave after the learned potential's quench.", "known_error": "It was 4% from the measured density (root mean square) in 45 oxide glasses and dense films.", "g_per_cm3": 4.91}, "thermal_conductivity": {"method": "Calculated by the harmonic theory of Allen and Feldman, in r²SCAN+rVV10 without spin, by our plane-wave PAW DFT code. That relaxed each cell's atoms again at its volume, to 0.003 eV/Å, and found its force constants by perturbation theory, at 500 eV and Γ. They were interpolated to 4×4×4 wavevectors, with the long-ranged forces of the Born charges. A mode's diffusivity sums its couplings to the others by the heat flux, and we gave that sum's delta function a Gaussian's standard deviation of 1.4 to 1.5 meV, which is four spacings of the lower half of the modes. The modes have Bose–Einstein statistics, and the structure is frozen at every temperature. Anharmonicity, the long free paths of sound waves, any electrons' heat and a film's interfaces are left out.", "known_error": "It usually reads low, and it failed its check on films. For about 55 bulk oxide glasses at room temperature, it gave a median 0.8 of the measured value, and 0.65 to 1.1 for eight in ten. About a quarter of those were measured as diffusivities, which we multiplied by our own heat capacities. For 19 oxide and nitride films the median was 0.8 too, but that range was 0.5 to 1.6, and it predicted the changes between one laboratory's films no better than assuming none. In–Zn and In–Ga–Zn oxides read 0.45 to 0.75, and no oxide of Hf or Zr could be checked. Other temperatures are nearly unchecked, and the cold values can be much lower still, as Si₃N₄'s was at 100 K.", "numerical_tests": "In tests on three to fourteen oxide cells each, other k-points, a higher cutoff or HSE06 moved the value at 300 K by under 2%. Twice the atoms moved Al₂O₃'s by 2%, and SiO₂'s by −1 ± 8%. VASP's force constants, with our own sum, agreed within 3% in two cells.", "at_300_k_w_per_m_k": 0.777, "its_standard_error_over_the_cells": 0.008, "by_cell_at_300_k_w_per_m_k": {"1": 0.774, "2": 0.758, "3": 0.772, "4": 0.766, "5": 0.817, "6": 0.775}, "thermal_diffusivity_at_300_k_mm2_per_s": 0.36, "by_temperature_w_per_m_k": {"100 K": 0.339, "150 K": 0.496, "200 K": 0.617, "250 K": 0.708, "300 K": 0.777, "400 K": 0.869, "500 K": 0.925, "600 K": 0.96}}, "minimum_thermal_conductivity": {"method": "Cahill and Pohl's formula, for comparison, with the speeds of sound from Voigt's averages of VASP's r²SCAN+rVV10 elastic constants. For those a learned potential proposed how the ions follow a strain.", "known_error": "For about 75 oxides and nitrides, the value at 300 K was a median 1.0 times the measured one, and 0.7 to 1.6 for eight in ten. Such cells' Young's moduli average about a fifth under the measured ones, so the speeds are probably a tenth low.", "longitudinal_and_transverse_speeds_km_per_s": [5.73, 3.19], "at_300_k_w_per_m_k": 1.1, "at_high_temperature_w_per_m_k": 1.3}, "thermodynamics": {"method": "Our harmonic sums over the same r²SCAN+rVV10 modes of our DFT code, at constant volume.", "known_error": "They weren't checked against measurements. They leave out anharmonicity, expansion, the glass transition and the configurational entropy.", "heat_capacity_j_per_g_k": {"100 K": 0.154, "150 K": 0.246, "200 K": 0.324, "250 K": 0.388, "300 K": 0.44, "400 K": 0.514, "500 K": 0.561, "600 K": 0.591}, "vibrational_entropy_at_300_k_j_per_k_and_mole_of_atoms": 15.2, "zero_point_energy_mev_per_atom": 90.8}, "vibrations": {"method": "Our sums over the same harmonic r²SCAN+rVV10 modes and Allen–Feldman diffusivities of our DFT code, with the cells pooled. A participation ratio is 1 where all atoms share a mode's energy equally.", "known_error": "They weren't checked against measurements. In four cells of various glasses, VASP's wavenumbers agreed within about 5 cm⁻¹ (root mean square). So small a cell describes the lowest band poorly, and overstates a localised mode's participation ratio.", "columns": ["per cent of the modes", "their mean diffusivity in mm²/s", "per cent of the conductivity at 300 K", "their mean participation ratio at Γ", "per cent of the infrared intensity at Γ, by the Born charges of every cell"], "by_wavenumber_per_cm": {"0 to 100": [5.8, 0.63, 15.6, 0.15, 0.5], "100 to 200": [13.2, 0.411, 22.3, 0.29, 2.2], "200 to 300": [13.2, 0.379, 19.0, 0.42, 4.6], "300 to 400": [12.8, 0.363, 15.9, 0.42, 7.6], "400 to 500": [11.9, 0.308, 10.9, 0.38, 11.1], "500 to 600": [10.2, 0.281, 7.1, 0.34, 13.3], "600 to 700": [8.1, 0.245, 4.0, 0.27, 10.7], "700 to 800": [6.6, 0.199, 2.1, 0.21, 12.1], "800 to 900": [6.2, 0.178, 1.4, 0.16, 12.3], "900 to 1000": [5.6, 0.161, 0.9, 0.13, 11.2], "1000 to 1100": [4.1, 0.184, 0.6, 0.1, 9.0], "1100 to 1200": [1.9, 0.167, 0.2, 0.06, 4.7], "1200 to 1300": [0.3, 0.051, 0.0, 0.02, 0.8]}}, "dielectric_response": {"method": "Perturbation theory in r²SCAN+rVV10 by our DFT code, on a shifted 2×2×2 mesh, with the ions' part from the harmonic modes at Γ. One soft mode can dominate that part in a cell, so these are medians over every cell.", "known_error": "These weren't themselves checked against measurements. In 356 oxide cells both constants were a median 2% above those of a method in VASP, whose static constant erred by about 25% against measured oxides. That one was 1.6 to 1.8 times too high for five of nine films with much La or Zr, and only 0.4 to 0.6 of the four highest measured constants, those of Nb₂O₅, SrTa₂O₆, LaLuO₃ and a bismuth borate.", "electronic_dielectric_constant": 3.42, "static_dielectric_constant": 10.1, "mean_born_charges_e": {"Al": 2.86, "Hf": 4.39, "N": -2.41, "O": -2.03, "Si": 3.29}}, "run_times": ["r²SCAN+rVV10 relaxation, perturbation theory with a field and Allen–Feldman sums in our DFT code, 6 runs (100 atoms): 475 to 915 s each on 16 vCPUs (AMD EPYC, Intel Xeon)."]}